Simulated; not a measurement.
{"formula": "Ba3CoO5", "space_group": "I4/mcm", "property": "Raman spectrum", "method": {"name": "harmonic modes at Γ, from force constants by displacements in r²SCAN+U, and Raman tensors by perturbation theory in PBEsol, with Placzek's formula for a powder's areas at 532 nm and 300 K, off resonance", "program": "The DFT code, with our own scripts for the modes, their symmetries and their areas", "known_error": "In our tests on 11 magnets with a gap, ten of them with a U, half of 62 measured Raman lines were met within 1.2%, and nine in ten within 3.8%."}, "notes": ["Strongest means of largest area. Widths aren't calculated, and a narrow line may stand taller.", "At third order the DFT code takes a magnet only in a GGA without a U, whose gap is usually far too narrow, and the response may then be several times too large. So the lines' areas, the permittivity and any longitudinal frequency are unsettled, and nothing that rests on them counts as a value.", "Only a few kinds of bond are examined in naming a mode's motion, so it may also stretch others.", "Scattering by magnons is left out.", "Wavevectors q are in the reciprocal axes of the conventional cell.", "The remaining notes are on the crystal's structure and ground state.", "In our tests on oxides, the gap in r²SCAN with a U missed measured ones by 0.5 eV on average, and was about as often too wide as too narrow.", "r²SCAN+U can choose the wrong magnetic order, or give one to a crystal that really has none."], "caution": "Some of these results are doubtful; see the notes after them.", "structure": {"cell": {"a": 7.282, "c": 11.655}, "sites": [["Ba", "4a", 0, 0, 0.25], ["Ba", "8h", 0.1763, 0.6763, 0], ["Co", "4b", 0, 0.5, 0.25], ["O", "4c", 0, 0, 0], ["O", "16l", 0.1382, 0.6382, 0.3434]], "relaxed_in": "r²SCAN+U (U = 2.3 eV on Co)", "starting_structure": "a calculated one from the Materials Project"}, "values": {"lines_allowed_by_symmetry": 15, "strongest_line_cm-1": null, "strongest_line_percent_of_area": null, "strongest_line_efficiency_1e-9_per_cm_per_sr": null, "total_efficiency_1e-9_per_cm_per_sr": null, "lines": [{"frequency_cm-1": 52, "symmetry": "Eg", "area_percent_of_strongest": null, "kinetic_energy_and_motion": "Ba 93%"}, {"frequency_cm-1": 70, "symmetry": "B1g", "area_percent_of_strongest": null, "kinetic_energy_and_motion": "Ba 100%"}, {"frequency_cm-1": 87, "symmetry": "Eg", "area_percent_of_strongest": null, "kinetic_energy_and_motion": "Ba 67%, Co 18%"}, {"frequency_cm-1": 113, "symmetry": "A1g", "area_percent_of_strongest": null, "kinetic_energy_and_motion": "Ba 100%"}, {"frequency_cm-1": 124, "symmetry": "B2g", "area_percent_of_strongest": null, "kinetic_energy_and_motion": "Ba 66%, Co 21%"}, {"frequency_cm-1": 135, "symmetry": "Eg", "area_percent_of_strongest": null, "kinetic_energy_and_motion": "O 48%, Ba 36%, Co 16%"}, {"frequency_cm-1": 172, "symmetry": "Eg", "area_percent_of_strongest": null, "kinetic_energy_and_motion": "O 84%, Co 15%; turns CoO₄ groups"}, {"frequency_cm-1": 190, "symmetry": "B2g", "area_percent_of_strongest": null, "kinetic_energy_and_motion": "O 38%, Ba 32%, Co 30%; shifts CoO₄ groups"}, {"frequency_cm-1": 245, "symmetry": "B1g", "area_percent_of_strongest": null, "kinetic_energy_and_motion": "O 100%; bends CoO₄ groups"}, {"frequency_cm-1": 299, "symmetry": "Eg", "area_percent_of_strongest": null, "kinetic_energy_and_motion": "O 73%, Co 24%; bends CoO₄ groups"}, {"frequency_cm-1": 335, "symmetry": "A1g", "area_percent_of_strongest": null, "kinetic_energy_and_motion": "O 100%; bends CoO₄ groups"}, {"frequency_cm-1": 350, "symmetry": "B2g", "area_percent_of_strongest": null, "kinetic_energy_and_motion": "O 73%, Co 26%; bends CoO₄ groups"}, {"frequency_cm-1": 639, "symmetry": "Eg", "area_percent_of_strongest": null, "kinetic_energy_and_motion": "O 76%, Co 24%; stretches Co–O antisymmetrically"}, {"frequency_cm-1": 658, "symmetry": "B2g", "area_percent_of_strongest": null, "kinetic_energy_and_motion": "O 76%, Co 24%; stretches Co–O antisymmetrically"}, {"frequency_cm-1": 705, "symmetry": "A1g", "area_percent_of_strongest": null, "kinetic_energy_and_motion": "O 100%; stretches Co–O symmetrically"}], "optical_modes_by_where_symmetry_allows_them": {"Raman": "3A1g + 2B1g + 4B2g + 6Eg", "infrared": "5A2u + 8Eu", "neither Raman nor infrared": "2A1u + 3A2g + 3B1u + B2u"}, "mean_electronic_permittivity_in_PBEsol": null}, "ground_state": {"method": "r²SCAN+U", "program": "dft", "energy_above_hull_meV_per_atom": 0, "magnetic_order": "antiferromagnetic"}, "notes_on_the_results": {"notes": ["By the unsettled areas, the line of largest area, at 705 cm⁻¹ and of symmetry A1g, has an efficiency of 17088 × 10⁻⁹ per cm and steradian, and 48% of the area of all the lines. Together, they have 35542 × 10⁻⁹ per cm and steradian.", "In the vibration at 705 cm⁻¹, with the largest move of an atom taken as 0.1 Å, the first-order changes of length include +0.10 Å for Co–O (1.79 Å long) and −0.10 to 0.00 Å for Ba–O (2.64 to 3.02 Å long, and changing most at 2.64).", "For the three strongest lines by the unsettled areas, the sites with at least 15% of the kinetic energy are: O2 (100%) in the A1g line at 705 cm⁻¹; O2 (100%) in the A1g line at 335 cm⁻¹; Ba1 (57%) and Ba2 (36%) in the Eg line at 52 cm⁻¹. An element's sites are numbered in the structure's order.", "With a least direct gap of only 0.44 eV in PBEsol, the Raman strengths are rough, and in our test a gap of 1.2 eV gave ZnO the wrong strongest line. They grow fast as a gap narrows, so any error in the gap shows in them, and a laser of 2.33 eV that is near the real gap, or above it, gives other strengths, by resonance.", "The lowest frequency is too near zero to tell whether the crystal would distort, since for such a vibration a real one under 60 cm⁻¹ can't be told from an imaginary one.", "An imaginary mode, A2u at 7i cm⁻¹, isn't Raman-active, and so isn't among the lines.", "Its harmonic spectrum, by frozen waves, has a mode of 68i cm⁻¹ at the zone-boundary point q = (0, 0, 1), so the crystal may distort at 0 K, and all of this is for the undistorted structure."]}, "run_times": {"this_property": ["r²SCAN+U finite-difference Γ-point phonons with their ground state, 2 runs (36 atoms, spin-polarised): 4.9 min (36 k-points) and 19 min (150 k-points) on 16 vCPUs.", "PBEsol single point (36 atoms, 16 k-points, spin-polarised): 28 s on 4 vCPUs (Intel Xeon).", "PBEsol single point (36 atoms, 64 k-points, spin-polarised): 29 s on 16 vCPUs (Intel Xeon).", "PBEsol DFPT Raman tensors and χ⁽²⁾ with their ground state (36 atoms, 32 k-points, 144-point k-mesh for the field's response in a reduced basis, spin-polarised): 45 min on 32 vCPUs (Intel Xeon).", "PBEsol single point with band energies, 2 runs (36 atoms, 64 k-points, spin-polarised): 26 s (bands at 12 k-points) and 87 s (bands at 43 k-points) on 16 vCPUs (Intel Xeon).", "Together these used 31 vCPU-hours."]}}